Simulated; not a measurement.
{"formula": "Ti2V3Fe", "space_group": "R-3m", "property": "relaxed structure and formation energy", "method": {"name": "r²SCAN", "program": "dft", "known_error": "On magnetic metals in our tests, it missed measured formation enthalpies by 0.08 eV per atom and volumes by 2% on average. Its competing phases and elements may have used any of our builds. Put on one zero, their energies agreed within 0.13 meV per atom in nine of ten, but about one magnetic run in fifty ended in another state."}, "notes": ["A learned potential took the relaxation's first steps, and DFT finished it. No distortion of lower symmetry was looked for, except any that an order of spins or orbitals brings, so the crystal may be unstable against one.", "The hull is built from a list of measured and predicted phases of these elements, in the same method. Most of those were relaxed by a learned potential and then loosely by DFT, which in a few left the potential's cell as it was.", "In our tests the cohesive energies of 22 transition metals missed by 0.4 eV per atom on average, and a compound carries its elements' errors in proportion.", "The states at the Fermi level are averaged over about 0.1 eV.", "The formation energy is relative to ω-Ti (lower in r²SCAN than its usual form), bcc V and ferromagnetic bcc Fe.", "Our list of phases has no other structure of this formula, so none was compared.", "r²SCAN puts the magnetic metals Cr, Fe and Co too low in energy beside many of their compounds, so one that has been made can seem unstable, most of all where that element is among its competing phases. In our tests, the formation energies of CoSb, Co₂P, Zr₂Co, HfCo₂, FeGe, FeSi and Cr₃Si lay about 0.1 to 0.2 eV per atom above measured ones, but those of Pt's alloys with Cr or Fe (CrPt₃, FePt, FePt₃ and Fe₃Pt) lay about as far below."], "caution": "Some of these results are doubtful; see the notes after them.", "values": {"formation_energy_eV_per_atom": -0.075, "energy_above_hull_meV_per_atom": 10, "cohesive_energy_eV_per_atom": 4.75, "band_gap_eV": 0.0, "states_at_fermi_level_per_eV_per_atom": 0.68, "unenhanced_sommerfeld_coefficient_mJ_per_K2_per_mol_of_atoms": 1.61, "density_g_per_cm3": 6.0, "volume_Å3_per_atom": 14.04, "magnetic_order": "antiferromagnetic", "kind_of_order_is_decided_in_this_method": false, "net_moment_μB_per_formula_unit": 0.0, "dimensions_of_bonding": 3, "is_polar": false, "nearest_neighbours_Å": {"V–Fe": 2.41, "Ti–V": 2.81}, "neighbours": {"Ti": "9 V (3 at 2.81 and 6 at 2.90 Å), 4 Ti (1 at 2.89 and 3 at 3.06 Å) and 3 Fe at 2.94 Å", "V": "2 Fe at 2.41 Å, 4 V at 2.51 Å and 6 Ti (2 at 2.81 and 4 at 2.90 Å) [icosahedron]", "Fe": "6 V at 2.41 Å and 6 Ti at 2.94 Å [icosahedron]"}, "lowest_mixture_of_other_formulas": [{"formula": "TiV2", "space_group": "I4/mmm", "share_of_atoms": 0.526, "formation_energy_eV_per_atom": -0.016, "structure_is_from": "Alexandria"}, {"formula": "TiFe", "space_group": "Pm-3m", "share_of_atoms": 0.316, "formation_energy_eV_per_atom": -0.228, "structure_is_from": "the Materials Project"}, {"formula": "V17Fe", "space_group": "Cmmm", "share_of_atoms": 0.158, "formation_energy_eV_per_atom": -0.027, "structure_is_from": "our own calculations"}], "energy_above_that_mixture_meV_per_atom": 10}, "structure": {"cell": {"a": 5.029, "c": 11.535}, "sites": [["Ti", "6c", 0, 0, 0.3749], ["V", "9d", 0.5, 0, 0.5], ["Fe", "3a", 0, 0, 0]], "relaxed_in": "r²SCAN", "before_relaxation": {"source": "a guess, made by putting other elements into another crystal's structure, and relaxing or resizing it with learned potentials", "space_group": "R-3m", "cell": {"a": 5.028, "c": 11.549}, "sites": [["Ti", "6c", 0, 0, 0.3746], ["V", "9d", 0.5, 0, 0.5], ["Fe", "3a", 0, 0, 0]]}}, "notes_on_the_results": {"notes": ["The relaxed crystal is itself among the listed phases, one built by analogy with a form of Zr₂V₃Fe.", "The magnetic order is undecided, since the lowest states are too close to rank with confidence. DFT often gives a metal weak moments that the real one lacks, so this one's may not be real."]}, "run_times": {"relaxation_and_ground_state": ["The learned potential PET-OMat, first guess at the structure, which DFT may not use (6 atoms): 10 s on 4 vCPUs (AMD EPYC).", "r²SCAN single point, 14 runs: from 3 s (6 atoms, 432 k-points, light settings) to 17 s (12 atoms, 242 k-points, spin-polarised, light settings) on 4 vCPUs (AMD EPYC), summing to 1.9 min.", "r²SCAN single point, 7 runs (12 atoms, spin-polarised): from 17 s (500 k-points) to 30 s (256 k-points, light settings) on 16 vCPUs (AMD EPYC), summing to 2.7 min.", "r²SCAN relaxation, 2 runs (6 atoms, 8×8×8 k-mesh): 8 s (4 steps) and 14 s (6 steps) on 4 vCPUs (AMD EPYC).", "r²SCAN relaxation, 4 runs (spin-polarised): from 15 s (6 atoms, 432 k-points, 8 steps) to 45 s (12 atoms, 500 k-points, 6 steps) on 16 vCPUs (AMD EPYC), summing to 97 s.", "r²SCAN single point, 2 runs (6 atoms, spin-polarised, light settings): 14 s (7×7×7 k-mesh) and 16 s (400 k-points) on 4 vCPUs (AMD EPYC).", "r²SCAN single point with band energies (12 atoms, 500 k-points, bands at 150 k-points, spin-polarised): 27 s on 16 vCPUs (AMD EPYC).", "Together these used 88 vCPU-minutes."]}}